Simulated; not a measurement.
{"material": "amorphous SiO₂/largely crystalline HfO₂ with an oxide layer of 75% Sr and 25% Nd", "family": "dipole layers between amorphous silica and largely crystalline hafnia", "design": {"dopant": "Nd", "codopant": "Sr", "share": 75}, "added_cations_1e14_per_cm2": {"Nd": 1.81, "Sr": 5.44}, "method": "Learned potentials made this structure. NEP89 quenched the two films, and PET-MAD relaxed them, and then, with every mass set to 25 u, melted the middle of the stack at 5000 K, held it at 3200 K for 4.5 ps, cooled it to 1400 K in 9 ps and then to 100 K, and relaxed it. r²SCAN in our DFT code at 500 eV (PAW, Γ point, dipole correction) then relaxed it for up to 12 steps, towards 0.12 eV/Å. Atoms tagged 0 stayed where the potentials put them, and those tagged 2 moved as one body. The undoped stacks' and crystalline oxides' values were calculated beforehand in our DFT code, with the same PAW files. A threshold shift is the vacuum step of a blank, which is the same stack with a layer of HfO₂, less this stack's. The learned potential is poor for open 4f shells, so it melted La in place of Nd, and only the DFT relaxation tells the two apart. There Nd is trivalent, with its 4f electrons held in the core, so their levels are left out of the gap.", "check_against_measurements": "This method missed its check: for six elements, differences between mean shifts were 0.32 V off, where 0.25 was allowed and predicting no change gives 0.44. That supports a large change's direction, and not its size. The other quantities are unchecked. No measured shift was compared for Nd. Measured with Sr alone, in other stacks: the most negative of five caps of unknown dose (Kirsch et al., Applied Physics Letters, 2008), whose shifts were 0.25 to 0.6 V in size (Sivasubramani et al., VLSI Symposium 2007).", "limits": "There is no silicon channel, gate metal or fixed charge, and the layer was put at the interface by hand. The potentials have no explicit long-range electrostatics. PET-MAD's energies favour large dipoles more than r²SCAN's do, so it probably exaggerates differences between layers. The slab's free faces can set its gap. The melt's height is fixed by an assumed volume for each oxide, which the added thickness mostly repeats.", "note": "This is one small glass. Its step scatters from glass to glass by 0.6 to 1.2 V, depending on the layer, so only the mean of many is a prediction. A state's shares are as our DFT code divides it among the atoms, and another division would give other shares.", "caution": "Some of these results are doubtful; see the notes after them.", "zero_of_the_shifts": "The blank only adds HfO₂ to HfO₂, which should shift nothing, yet its vacuum step lies 0.26 ± 0.05 V from that of the stack with no layer, for an unknown cause. So the zero of these shifts is unsure by about that much, and those from the blank were mostly more negative than the measured ones.", "threshold_shift_of_all_cells_V": {"mean": -0.955, "standard_error": 0.083, "cells": 128, "mean_from_the_stack_with_no_layer": -0.69}, "r2SCAN": {"vacuum_step_hafnia_less_silica_eV": 0.367, "slab_gap_eV": 3.706, "highest_filled_state_shares": {"O": 0.95, "Si": 0.0, "Hf": 0.05, "Sr": 0.0, "Nd": 0.0}, "lowest_empty_state_shares": {"O": 0.63, "Si": 0.13, "Hf": 0.02, "Sr": 0.18, "Nd": 0.04}, "threshold_shift_V": -1.163, "largest_force_left_eV_per_angstrom": 0.077, "dopants": {"Nd": {"effective_coordination_number": 4.2, "oxygen_bond_angstrom": 2.304, "share_of_its_oxygens_on_Si": 0.9, "share_of_its_oxygens_on_Hf": 0.1}, "Sr": {"effective_coordination_number": 4.83, "oxygen_bond_angstrom": 2.456, "share_of_its_oxygens_on_Si": 0.24, "share_of_its_oxygens_on_Hf": 0.72}}, "Si_O_Si_bridges": 43, "oxygens_on_one_Si": 10, "O_O_bonds": 0}, "structure_from_the_learned_potentials": {"cell_angstrom": [10.5, 10.5, 29.0], "elements": "O Si O O Si O O O Si O O O Si Si O O Si O O Si Si Si O O O O O O O Si Si O O Si O Si Si O Si O O O O O O O Si O O Si O Si O Si O Si O O O Si O O O Si O O Si Si O O O O O O Hf O O Hf O Hf O Hf O O Hf O O O O O O Hf O O Hf Hf O O Hf O Hf O O O O O O Hf Hf Hf O Hf O Hf Hf O Hf O O O O Hf O O O Hf Hf O O Hf O O O Hf O O Hf O O O Hf O O O Sr O O Sr Sr O O O Nd Sr O O Sr O Nd Sr O", "tags": "11101001111001111000000001101101110011010000100011111010011010010000101122212222121121212211212111112211211111222112112211221221122212111222122111111111111111111", "positions_angstrom": [[0.864, 7.135, 10.233], [0.454, 8.566, 10.859], [5.961, 6.151, 9.101], [5.727, 4.44, 7.282], [3.973, 10.489, 12.783], [9.86, 3.636, 5.883], [4.069, 10.345, 7.621], [7.581, 7.815, 10.497], [10.118, 2.91, 12.793], [7.067, 3.962, 9.746], [5.682, 6.945, 12.156], [3.89, 1.062, 5.279], [5.192, 7.603, 6.067], [5.626, 1.678, 10.936], [1.14, 4.568, 9.893], [3.171, 5.842, 9.184], [1.487, 5.966, 9.251], [2.062, 2.992, 5.631], [9.553, 6.292, 6.041], [6.739, 4.906, 8.44], [4.602, 10.347, 6.076], [10.162, 10.208, 6.509], [0.714, 2.523, 7.819], [4.682, 3.587, 5.195], [3.867, 2.398, 7.537], [7.435, 0.209, 14.443], [1.113, 3.429, 12.786], [0.279, 1.008, 5.711], [8.901, 2.233, 9.101], [8.447, 8.578, 9.326], [3.622, 2.554, 5.918], [4.328, 7.844, 10.159], [2.616, 0.672, 12.128], [7.268, 7.1, 11.946], [6.201, 0.14, 6.244], [4.479, 6.776, 8.91], [4.198, 7.494, 11.756], [0.605, 1.385, 10.279], [4.22, 1.172, 8.563], [3.044, 1.169, 9.647], [7.399, 4.626, 5.307], [4.439, 8.884, 5.369], [8.222, 4.952, 7.754], [5.248, 6.187, 5.272], [5.601, 1.278, 9.343], [1.017, 6.368, 7.748], [5.783, 4.693, 5.69], [9.318, 7.638, 8.376], [8.043, 5.706, 12.254], [7.794, 4.554, 13.421], [3.823, 8.841, 12.657], [1.963, 0.545, 10.638], [1.689, 9.497, 10.361], [8.778, 4.847, 6.207], [7.273, 1.743, 11.119], [7.301, 9.563, 6.746], [8.658, 9.953, 5.968], [9.911, 1.356, 13.187], [4.21, 0.394, 14.296], [10.303, 7.266, 7.132], [4.657, 2.865, 11.284], [10.142, 0.188, 8.063], [4.367, 7.405, 7.437], [8.15, 2.918, 10.353], [7.586, 9.566, 8.349], [0.325, 8.695, 6.478], [10.347, 1.604, 8.83], [0.586, 2.57, 6.203], [9.255, 3.343, 11.438], [6.732, 8.081, 6.344], [9.563, 9.312, 10.26], [10.298, 2.706, 16.72], [8.809, 9.703, 21.791], [5.309, 6.98, 21.99], [1.81, 8.455, 23.376], [7.077, 5.63, 20.104], [3.551, 2.059, 23.8], [0.056, 0.618, 22.27], [5.302, 4.451, 21.793], [0.056, 5.867, 22.277], [8.878, 0.298, 18.022], [5.312, 8.454, 23.38], [3.552, 5.82, 20.231], [9.997, 6.024, 15.766], [7.057, 0.616, 22.277], [5.643, 5.665, 17.927], [7.055, 2.056, 23.805], [7.098, 0.418, 20.07], [0.059, 9.75, 23.743], [1.807, 6.98, 21.988], [8.895, 7.919, 18.069], [8.797, 4.636, 19.714], [1.806, 1.731, 21.984], [0.445, 8.513, 19.111], [8.803, 3.203, 23.381], [1.923, 9.747, 19.663], [3.662, 0.495, 20.137], [5.86, 2.886, 19.149], [7.169, 1.644, 18.389], [3.484, 4.15, 18.477], [1.804, 3.202, 23.377], [7.062, 9.75, 23.753], [7.623, 5.305, 14.858], [7.799, 8.068, 13.143], [3.559, 7.31, 23.8], [7.139, 7.643, 16.113], [7.56, 2.64, 16.527], [5.164, 4.665, 19.542], [8.571, 7.274, 14.934], [7.021, 7.11, 18.143], [0.056, 2.055, 23.801], [3.557, 5.867, 22.275], [8.808, 6.981, 21.989], [0.047, 1.704, 18.538], [1.86, 4.81, 19.573], [8.806, 1.733, 21.988], [0.307, 7.436, 17.247], [10.472, 5.553, 20.189], [3.561, 9.752, 23.751], [0.06, 7.308, 23.804], [1.235, 2.965, 19.373], [8.93, 9.395, 19.538], [5.314, 9.701, 21.795], [5.307, 1.729, 21.991], [5.459, 8.369, 17.868], [8.81, 8.454, 23.378], [7.056, 5.866, 22.278], [8.812, 2.736, 19.217], [1.959, 8.009, 16.337], [3.556, 0.617, 22.274], [7.047, 4.498, 23.754], [1.813, 9.702, 21.79], [1.584, 0.468, 18.043], [5.303, 3.204, 23.379], [7.081, 8.415, 19.765], [10.481, 0.367, 20.173], [5.311, 9.597, 19.515], [8.798, 4.453, 21.796], [7.061, 7.306, 23.805], [1.804, 4.451, 21.794], [8.978, 4.137, 16.226], [0.049, 4.498, 23.751], [3.552, 4.502, 23.752], [3.482, 8.58, 19.427], [9.55, 0.532, 15.62], [9.931, 8.614, 15.415], [8.458, 5.21, 17.813], [1.634, 7.744, 14.032], [5.677, 9.478, 15.767], [5.589, 0.468, 17.788], [1.319, 5.905, 18.002], [0.154, 8.624, 12.417], [2.754, 4.146, 11.44], [3.564, 6.866, 17.701], [5.309, 0.355, 11.874], [9.224, 3.783, 13.913], [3.555, 1.882, 18.209], [3.115, 6.41, 12.224], [8.361, 10.325, 12.481], [5.998, 2.132, 14.714], [6.656, 3.549, 13.079]]}, "structure_after_r2SCAN": {"cell_angstrom": [10.5, 10.5, 29.0], "elements": "O Si O O Si O O O Si O O O Si Si O O Si O O Si Si Si O O O O O O O Si Si O O Si O Si Si O Si O O O O O O O Si O O Si O Si O Si O Si O O O Si O O O Si O O Si Si O O O O O O Hf O O Hf O Hf O Hf O O Hf O O O O O O Hf O O Hf Hf O O Hf O Hf O O O O O O Hf Hf Hf O Hf O Hf Hf O Hf O O O O Hf O O O Hf Hf O O Hf O O O Hf O O Hf O O O Hf O O O Sr O O Sr Sr O O O Nd Sr O O Sr O Nd Sr O", "tags": "11101001111001111000000001101101110011010000100011111010011010010000101122212222121121212211212111112211211111222112112211221221122212111222122111111111111111111", "positions_angstrom": [[0.886, 7.162, 10.225], [0.495, 8.604, 10.846], [5.959, 6.149, 9.089], [5.727, 4.44, 7.282], [3.986, 10.56, 12.744], [9.86, 3.636, 5.883], [4.069, 10.345, 7.621], [7.511, 7.911, 10.421], [10.204, 3.147, 12.734], [7.058, 3.959, 9.733], [5.738, 7.14, 12.222], [3.89, 1.062, 5.279], [5.192, 7.603, 6.067], [5.641, 1.696, 10.922], [1.168, 4.574, 9.887], [3.18, 5.835, 9.176], [1.487, 5.976, 9.255], [2.062, 2.992, 5.631], [9.553, 6.292, 6.041], [6.739, 4.906, 8.44], [4.602, 10.347, 6.076], [10.162, 10.208, 6.509], [0.714, 2.523, 7.819], [4.682, 3.587, 5.195], [3.867, 2.398, 7.537], [7.549, 0.534, 14.384], [1.213, 3.623, 12.697], [0.279, 1.008, 5.711], [8.893, 2.222, 9.109], [8.468, 8.608, 9.321], [3.622, 2.554, 5.918], [4.342, 7.851, 10.151], [2.599, 0.715, 12.119], [7.309, 7.305, 11.919], [6.201, 0.14, 6.244], [4.479, 6.776, 8.91], [4.236, 7.571, 11.77], [0.592, 1.385, 10.276], [4.22, 1.172, 8.563], [3.046, 1.196, 9.638], [7.399, 4.626, 5.307], [4.439, 8.884, 5.369], [8.222, 4.952, 7.754], [5.248, 6.187, 5.272], [5.614, 1.345, 9.314], [1.017, 6.368, 7.748], [5.783, 4.693, 5.69], [9.318, 7.638, 8.376], [8.121, 5.925, 12.126], [7.924, 4.856, 13.366], [3.788, 8.91, 12.645], [1.967, 0.573, 10.634], [1.713, 9.53, 10.295], [8.778, 4.847, 6.207], [7.294, 1.786, 11.152], [7.301, 9.563, 6.746], [8.658, 9.953, 5.968], [10.018, 1.607, 13.17], [4.311, 0.587, 14.197], [10.303, 7.266, 7.132], [4.701, 2.89, 11.331], [10.142, 0.188, 8.063], [4.367, 7.405, 7.437], [8.166, 2.957, 10.356], [7.586, 9.566, 8.349], [0.325, 8.695, 6.478], [10.347, 1.604, 8.83], [0.586, 2.57, 6.203], [9.293, 3.455, 11.374], [6.732, 8.081, 6.344], [9.581, 9.32, 10.267], [10.433, 3.249, 16.628], [8.948, 10.386, 21.735], [5.448, 7.663, 21.934], [1.949, 9.137, 23.32], [7.234, 6.269, 20.028], [3.69, 2.741, 23.743], [0.195, 1.3, 22.213], [5.442, 5.133, 21.737], [0.195, 6.549, 22.22], [9.008, 0.908, 17.976], [5.451, 9.136, 23.324], [3.689, 6.474, 20.162], [10.157, 6.518, 15.667], [7.196, 1.299, 22.221], [5.758, 6.267, 17.887], [7.194, 2.738, 23.749], [7.227, 1.065, 20.012], [0.198, 10.432, 23.687], [1.946, 7.662, 21.932], [9.007, 8.551, 18.027], [8.95, 5.242, 19.666], [1.945, 2.413, 21.928], [0.599, 9.15, 19.029], [8.942, 3.885, 23.324], [2.06, 10.404, 19.617], [3.796, 1.159, 20.067], [6.003, 3.505, 19.078], [7.296, 2.249, 18.325], [3.609, 4.746, 18.463], [1.943, 3.884, 23.321], [7.202, 10.432, 23.697], [7.796, 5.711, 14.746], [7.896, 8.329, 13.04], [3.698, 7.993, 23.743], [7.241, 8.052, 16.091], [7.669, 3.17, 16.428], [5.292, 5.274, 19.5], [8.66, 7.709, 14.898], [7.167, 7.685, 18.179], [0.195, 2.738, 23.745], [3.696, 6.549, 22.218], [8.947, 7.663, 21.933], [0.179, 2.315, 18.472], [1.991, 5.433, 19.549], [8.945, 2.416, 21.931], [0.411, 8.014, 17.232], [10.597, 6.209, 20.127], [3.7, 10.435, 23.695], [0.2, 7.99, 23.748], [1.318, 3.612, 19.311], [9.061, 10.029, 19.504], [5.454, 10.383, 21.738], [5.446, 2.412, 21.935], [5.621, 8.957, 17.892], [8.949, 9.136, 23.321], [7.196, 6.548, 22.222], [8.937, 3.356, 19.132], [2.037, 8.543, 16.266], [3.696, 1.299, 22.218], [7.186, 5.181, 23.698], [1.952, 10.384, 21.734], [1.725, 1.1, 17.974], [5.442, 3.887, 23.323], [7.232, 9.053, 19.772], [10.623, 1.006, 20.113], [5.457, 10.233, 19.492], [8.937, 5.135, 21.74], [7.2, 7.989, 23.749], [1.943, 5.134, 21.738], [9.093, 4.654, 16.191], [0.188, 5.181, 23.694], [3.691, 5.184, 23.695], [3.619, 9.241, 19.394], [9.681, 1.002, 15.594], [9.974, 9.098, 15.33], [8.627, 5.804, 17.75], [1.63, 7.805, 14.08], [5.802, 9.903, 15.764], [5.732, 1.068, 17.698], [1.447, 6.499, 17.958], [0.24, 8.719, 12.404], [2.855, 4.259, 11.388], [3.685, 7.509, 17.712], [5.276, 0.33, 11.745], [9.368, 4.11, 13.816], [3.703, 2.496, 18.113], [3.202, 6.426, 12.213], [8.543, 10.541, 12.502], [6.075, 2.436, 14.692], [6.778, 3.836, 13.084]]}, "notes_on_the_results": {"known_limit": "Where our DFT code holds a lanthanide's 4f shell in the core, it uses pslibrary's PAW files with an added f projector. That projector was set by agreement with VASP, so a repeat in VASP isn't wholly independent. "}, "run_times": ["melt and quench of 2 cells with the learned potential PET-MAD, 64 runs (161 atoms): 1,930 to 5,712 s each on 4 vCPUs (AMD EPYC, Intel Xeon).", "r²SCAN relaxation in our DFT code, 128 runs (161 atoms): 146 to 1,354 s each on 16 vCPUs (AMD EPYC, Intel Xeon).", "HSE06 single point in our DFT code, 4 runs (161 atoms): 535 to 1,103 s each on 16 vCPUs (AMD EPYC, Intel Xeon)."]}